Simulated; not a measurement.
{"formula": "Ca2Ir2Zn3Ga", "space_group": "Cm", "property": "plasma frequency and Fermi velocity", "method": {"name": "r²SCAN", "program": "The DFT code and BoltzTraP2 26.3.1", "known_error": "In our tests on 28 metals, its plasma frequencies missed the measured ones by 13% in the median and were mostly too high, most of all in the magnets Fe and FeSn, at 1.7 and 2.6 times the measured."}, "notes": ["BoltzTraP2 interpolated the bands from 1022 irreducible k-points. The sums over the Fermi surface are at 300 K, without spin–orbit coupling. The plasma frequency is Drude's, unscreened. All electrons are taken to have one mean free path λ, which isn't calculated. Correlations that make electrons heavier are left out."], "values": {"plasma_frequency_eV": 3.68, "rms_fermi_velocity_1e5_m_per_s": 5.39, "resistivity_times_mean_free_path_1e-16_ohm_m2": 21.7, "lowest_plasma_frequency_eV": 2.3, "highest_plasma_frequency_eV": 4.29, "resistivity_times_mean_free_path_along_best_axis_1e-16_ohm_m2": 17.1, "resistivity_times_mean_free_path_along_worst_axis_1e-16_ohm_m2": 41.7}, "structure": {"cell": {"a": 10.435, "b": 4.155, "c": 7.012, "beta": 91.19}, "sites": [["Ca", "2a", 0, 0, 0], ["Ca", "2a", 0.1293, 0, 0.5036], ["Ir", "2a", 0.2798, 0, 0.9858], ["Ir", "2a", 0.8458, 0, 0.5168], ["Zn", "2a", 0.3964, 0, 0.3122], ["Zn", "2a", 0.4258, 0, 0.6913], ["Zn", "2a", 0.7309, 0, 0.1954], ["Ga", "2a", 0.7102, 0, 0.8105]], "relaxed_in": "r²SCAN", "starting_structure": "a calculated one from the Open Quantum Materials Database"}, "ground_state": {"method": "r²SCAN", "program": "dft", "energy_above_hull_meV_per_atom": 52, "magnetic_order": "none"}, "notes_on_the_results": {"notes": ["The plasma frequency is 4.29 eV at 2° from the normal to the ab plane, 4.12 along b and 2.30 at 2° from a, with a root mean square of 3.68. On their own k-mesh, these sums have 0.34 states per eV and atom at the Fermi level.", "The resistivity times λ is 17.1 × 10⁻¹⁶ Ω m² at 4° from the normal to the ab plane, 17.9 along b and 41.7 at 4° from a, with a harmonic mean of 21.7."]}, "run_times": {"this_property": ["r²SCAN single point with band energies, 5 runs (8 atoms, 288 k-points): from 14 s (bands at 320 k-points) to 29 s (bands at 1,022 k-points) on 16 vCPUs, summing to 1.7 min.", "BoltzTraP2, band interpolation and Boltzmann transport, 3 runs (8 atoms): from 5 s (4 bands, 148 irreducible k-points) to 8 s (5 bands, 1,022 irreducible k-points) on 4 vCPUs (Intel Xeon), summing to 18 s.", "Together these used 28 vCPU-minutes."]}}